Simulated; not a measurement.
{"formula": "Cu2HgSnTe4", "space_group": "I-42m", "property": "phonon-limited electrical resistivity", "method": {"name": "An attempt at harmonic phonons and their coupling to the electrons by linear response in PBEsol, with spin–orbit coupling", "program": "dft", "known_error": "In our tests on 16 heavy metals it gave 0.6 to 1.3 times the measured resistivities, and typically 0.85 times."}, "notes": ["The second relaxation and the linear response have no dispersion forces.", "The second relaxation has no spin–orbit coupling.", "It's in PBEsol since the DFT code's linear response in r²SCAN doesn't take spin–orbit coupling.", "The remaining notes are on the crystal's structure and ground state.", "r²SCAN+rVV10 puts Cu's and Ag's filled d levels too high, so such a compound's gap is typically 0.6 to 1.1 eV too narrow, and can close."], "structure": {"cell": {"a": 6.22, "c": 12.295}, "sites": [["Cu", "4d", 0, 0.5, 0.25], ["Hg", "2a", 0, 0, 0], ["Sn", "2b", 0, 0, 0.5], ["Te", "8i", 0.2476, 0.2476, 0.3574]], "relaxed_in": "r²SCAN+rVV10", "starting_structure": "a calculated one from the Materials Project"}, "values": {"resistivity_300K_microohm_cm": null}, "ground_state": {"method": "r²SCAN+rVV10", "program": "dft", "energy_above_hull_meV_per_atom": 2, "magnetic_order": "none"}, "notes_on_the_results": {"notes": ["No value is given. Its phonons are real at the calculated wavevectors but come out imaginary between them, as they do in a crystal that is nearly unstable, or on a mesh that is too coarse. One such is 1.2i meV, at q = (0.08, 0, 0) in the reciprocal axes of the cell that is given, which may be a real instability or the interpolation's fault. There were 2 runs, in which the phonons' mesh, the k-points and the Fermi surface's mesh stood for supercells of the following widths. At 12, 37 and 98 Å, some phonons came out imaginary between the calculated wavevectors. At 17, 35 and 105 Å, the run couldn't be completed. For the linear response, the crystal was first relaxed again in PBEsol, where its volume is 0.8% smaller."]}, "run_times": {"this_property": ["PBEsol single point, 2 runs (8 atoms): 7 s (36 k-points) and 19 s (392 k-points) on 4 vCPUs (AMD EPYC).", "PBEsol relaxation (8 atoms, 144 k-points, 5 steps): 19 s on 4 vCPUs (AMD EPYC).", "PBEsol+SOC DFPT electron–phonon coupling with its ground state, Boltzmann resistivity and Eliashberg equations, stopped early after an imaginary phonon (8 atoms, 243 k-points, 9-point q-mesh): 8.7 h on 60 vCPUs (Intel Xeon).", "PBEsol+SOC DFPT electron–phonon coupling with its ground state, Boltzmann resistivity and Eliashberg equations, unfinished (8 atoms, 128 k-points, 16-point q-mesh): 20 h on 60 vCPUs (Intel Xeon).", "Together these used 1724 vCPU-hours."]}}